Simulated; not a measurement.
{"formula": "TiCoRuAl", "space_group": "F-43m", "property": "electronic permittivity and Born charges", "method": {"name": "HSE06 perturbation theory, with the ions held, on the structure from r²SCAN", "program": "dft", "known_error": "In our tests of HSE06 on 19 crystals without moments, the electronic permittivity was typically 2% from the measured one, and at worst 35% too low."}, "notes": ["The indices and the reflectance, at normal incidence, hold well below the gap and above the vibrations, and the polarisability is by Clausius and Mossotti's relation.", "The structure's stability wasn't tested in HSE06.", "The remaining notes are on the crystal's structure and ground state.", "In an intermetallic compound, boride, carbide or silicide of a transition metal, the gap in r²SCAN can be too wide as well as too narrow."], "caution": "Some of these results are doubtful; see the notes after them.", "structure": {"cell": {"a": 5.917}, "sites": [["Ti", "4a", 0, 0, 0], ["Co", "4c", 0.25, 0.25, 0.25], ["Ru", "4d", 0.75, 0.75, 0.75], ["Al", "4b", 0.5, 0.5, 0.5]], "relaxed_in": "r²SCAN", "starting_structure": "a calculated one, made by putting other elements into a structure from the Materials Project or the Crystallography Open Database and relaxing it with the learned potential PET-OMat"}, "values": {"electronic_permittivity": 29.1, "refractive_index": 5.4, "principal_refractive_indices": [5.396, 5.396, 5.396], "birefringence": 0.0, "reflectance_below_the_gap": 0.472, "electronic_polarisability_Å3_per_formula_unit": 11.2, "electronic_permittivity_tensor": [[29.1, 0, 0], [0, 29.1, 0], [0, 0, 29.1]], "born_charges_e": [{"site": "Ti", "mean": 5.66}, {"site": "Co", "mean": -3.56}, {"site": "Ru", "mean": -4.97}, {"site": "Al", "mean": 2.87}]}, "ground_state": {"method": "r²SCAN", "program": "dft", "energy_above_hull_meV_per_atom": 0, "magnetic_order": "none"}, "notes_on_the_results": {"notes": ["Where the gap without exact exchange is narrow or closed, as it is here, HSE06's electronic permittivity can be far off."]}, "run_times": {"this_property": ["HSE06 single point (4 atoms, 6×6×6 k-mesh): 9 s on 16 vCPUs (AMD EPYC).", "HSE06 DFPT permittivity and Born charges with their ground state (4 atoms, 6×6×6 k-mesh, 10×10×10 non-uniform k-mesh for the field's response in a reduced basis, 3×3×3 k-mesh for the exact exchange in that response): 1.7 min on 16 vCPUs (AMD EPYC).", "Together these used 29 vCPU-minutes."]}}